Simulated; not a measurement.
{"material": "amorphous Si₇₈Al₂₂ oxynitride with 64% N", "family": "silicate glasses and oxynitrides", "design": {"base": "Si", "second": "Al", "second_percent": 22, "third": null, "third_percent": 0, "fourth": null, "fourth_percent": 0, "nitrogen": 64}, "nominal_atomic_percent": {"Al": 9.05, "N": 37.68, "O": 21.2, "Si": 32.07}, "method": "One cell of this glass, which learned potentials quenched from the melt and DFT then relaxed. One cell's values scatter about the glass's. Springs kept the hot anions from pairing. So fast a quench leaves more disorder than a real glass has, and the composition may really crystallise or unmix. VASP then calculated the cells in r²SCAN+rVV10 at one k-point, without spin. A cell counts as relaxed if no force is over 0.15 eV/Å. A learned potential proposes how the ions follow a strain or a field, and directions in which it slides are pinned. That can leave one cell's modulus a fifth too high. The moduli are Voigt's averages, an upper bound. Neighbours are counted within 1.32 times the cation's usual distance to its three nearest anions, and their means are over the cations. The mean bond length averages each kind of bond's median. The formation energy is from the elements' crystals and molecules, whose runs had their own cutoff and k-meshes, with no correction. The electrons' responses are plain r²SCAN's. The spectrum is of independent electrons on a finer mesh, with the empty bands raised by HSE06's shift. Tauc's line is fitted where α is 30,000 to 200,000 per cm, and no gap is given where it ends well below the cells' lowest transitions. The index is at 633 nm, from ε∞ in a finite field, with that spectrum's dispersion.", "check_against_measurements": {"summary": "Against measurements on dense films and bulk glasses of oxides and oxynitrides, this method's mean error, and its root-mean-square error in a change, were: density 1% low and 5% (45 cases); Young's modulus 18% low and 21% (29 cases); index 1% high and 3% (34 cases); dielectric constant κ 3% low and 37% (76 cases); Tauc gap 13% low and 23% (31 cases, and 1 with no value). Over amorphous materials of all sorts, they were 1% high and 2% for 50 bond lengths, and 1% high and 13% for 53 coordination numbers. No formation energy or thermal conductivity was compared.", "properties": {"density": {"bar": "met", "least_change_taken_as_resolved": "12%"}, "Young's modulus": {"bar": "missed, with an error in a change of 21% (23% among films), against a bar of 11% and 64% for predicting no change", "least_change_taken_as_resolved": "26%"}, "refractive index": {"bar": "missed, with an error in a change of 4.1% among films, against a bar of 3.5% and 19% for predicting no change", "least_change_taken_as_resolved": "7%"}, "dielectric constant κ": {"bar": "missed, with an error in a change of 37% (45% among films), against a bar of 15% and 90% for predicting no change", "least_change_taken_as_resolved": "45%"}, "Tauc gap": {"bar": "missed, with an error in a change of 23%, against a bar of 9% and 39% for predicting no change", "least_change_taken_as_resolved": "26%"}, "mean bond length": {"bar": "missed, with an error in a change of 2.7% among films, against a bar of 2% and 22% for predicting no change", "least_change_taken_as_resolved": "4%"}, "mean coordination number": {"bar": "missed, with an error in a change of 13% (15% among films), against a bar of 10% and 69% for predicting no change", "least_change_taken_as_resolved": "17%"}}}, "atoms_in_the_cell": {"Al": 9, "N": 37, "O": 22, "Si": 32}, "density_g_per_cm3": 2.803, "youngs_modulus_gpa": 167.173, "mean_coordination": 4.024, "mean_bond_length_angstrom": 1.746, "formation_energy_ev_per_atom": -1.695, "static_dielectric_constant": 7.658, "refractive_index": 1.849, "tauc_gap_ev": 4.322, "bulk_modulus_gpa": 109.65, "shear_modulus_gpa": 67.089, "electronic_dielectric_constant": 3.336, "hse06_gap_between_levels_at_gamma_ev": 4.065, "failures": [], "structure_from_the_learned_potential": {"cubic_cell_side_angstrom": 10.611, "positions_angstrom": {"Al": [[7.909, 8.742, 6.562], [8.415, 5.037, 3.657], [5.675, 9.79, 6.63], [9.674, 7.513, 2.168], [3.065, 9.056, 8.261], [9.196, 3.753, 9.461], [2.097, 3.61, 6.512], [1.326, 4.653, 9.457], [2.93, 1.127, 7.186]], "N": [[4.053, 6.832, 1.184], [4.274, 10.516, 7.703], [6.549, 8.378, 5.177], [8.302, 9.853, 0.069], [2.08, 4.81, 5.117], [10.172, 0.586, 7.767], [0.882, 7.26, 4.954], [3.003, 7.459, 7.094], [7.436, 0.015, 6.578], [8.537, 7.184, 0.615], [6.836, 9.105, 2.207], [0.074, 8.839, 1.318], [5.61, 3.933, 1.27], [9.884, 8.476, 9.115], [4.47, 2.626, 9.492], [1.664, 0.796, 5.953], [0.295, 2.978, 6.602], [2.79, 4.635, 8.062], [7.637, 6.473, 8.787], [8.611, 4.195, 7.797], [7.192, 1.413, 1.241], [6.083, 8.239, 10.373], [0.808, 9.742, 3.88], [9.66, 4.886, 5.112], [6.667, 5.954, 3.624], [9.025, 8.286, 3.755], [8.142, 2.416, 6.084], [4.673, 6.752, 9.044], [7.278, 0.205, 3.899], [10.056, 5.478, 9.952], [3.457, 6.938, 4.133], [7.354, 3.58, 3.087], [9.658, 5.671, 2.434], [9.728, 8.799, 6.357], [8.344, 3.896, 0.461], [2.033, 6.422, 9.706], [3.696, 2.698, 6.718]], "O": [[4.891, 0.253, 2.141], [3.101, 0.836, 3.806], [1.986, 0.308, 1.594], [1.857, 6.214, 1.981], [5.773, 4.478, 7.913], [4.387, 4.349, 3.588], [2.674, 8.762, 2.372], [1.446, 9.429, 7.907], [4.885, 5.747, 5.725], [9.74, 0.795, 5.038], [6.006, 0.282, 9.779], [0.073, 0.376, 10.284], [3.443, 8.96, 9.975], [0.24, 2.991, 9.464], [6.058, 1.85, 7.701], [2.893, 4.34, 0.285], [3.495, 2.279, 1.491], [2.068, 1.37, 8.71], [7.287, 6.061, 6.286], [6.471, 8.531, 7.688], [8.141, 1.664, 9.142], [3.048, 9.265, 5.27]], "Si": [[4.218, 3.284, 0.477], [1.276, 9.589, 2.215], [5.075, 1.141, 8.793], [7.464, 9.011, 3.78], [10.37, 8.61, 4.759], [7.488, 0.678, 10.343], [8.121, 0.936, 5.172], [7.245, 5.18, 7.684], [9.159, 6.952, 9.55], [9.98, 9.539, 10.548], [3.388, 0.875, 2.219], [4.453, 7.81, 10.467], [3.065, 7.24, 2.536], [0.521, 1.344, 9.052], [0.582, 5.589, 4.894], [6.502, 0.232, 2.346], [10.484, 9.413, 7.762], [3.681, 5.332, 4.661], [3.136, 6.323, 8.354], [7.388, 8.527, 0.722], [6.231, 7.43, 8.903], [0.121, 1.299, 6.275], [6.222, 6.563, 5.133], [9.367, 3.68, 6.346], [7.186, 3.124, 1.452], [2.589, 7.702, 5.461], [7.622, 1.538, 7.502], [9.135, 5.351, 0.876], [2.682, 5.968, 0.569], [4.318, 3.628, 8.0], [5.895, 4.539, 2.935], [2.128, 10.493, 4.679]]}}, "structure_relaxed_by_dft": {"cubic_cell_side_angstrom": 10.603, "positions_angstrom": {"Al": [[7.908, 8.733, 6.571], [8.404, 5.033, 3.658], [5.674, 9.765, 6.613], [9.663, 7.513, 2.174], [3.069, 9.055, 8.242], [9.198, 3.742, 9.457], [2.092, 3.611, 6.494], [1.344, 4.622, 9.446], [2.934, 1.127, 7.164]], "N": [[4.031, 6.829, 1.177], [4.277, 10.505, 7.684], [6.532, 8.38, 5.187], [8.294, 9.84, 0.057], [2.074, 4.812, 5.102], [10.173, 0.584, 7.772], [0.88, 7.261, 4.947], [3.004, 7.454, 7.087], [7.424, 0.022, 6.578], [8.534, 7.175, 0.621], [6.835, 9.104, 2.208], [0.073, 8.825, 1.316], [5.616, 3.939, 1.257], [9.875, 8.465, 9.11], [4.456, 2.623, 9.482], [1.659, 0.786, 5.948], [0.298, 2.98, 6.584], [2.789, 4.624, 8.049], [7.632, 6.455, 8.798], [8.614, 4.196, 7.793], [7.193, 1.411, 1.237], [6.08, 8.218, 10.377], [0.795, 9.743, 3.87], [9.646, 4.886, 5.103], [6.666, 5.953, 3.623], [9.007, 8.281, 3.754], [8.124, 2.427, 6.079], [4.662, 6.75, 9.041], [7.261, 0.211, 3.903], [10.058, 5.471, 9.948], [3.459, 6.93, 4.129], [7.345, 3.575, 3.089], [9.664, 5.672, 2.445], [9.717, 8.79, 6.356], [8.355, 3.892, 0.47], [2.025, 6.409, 9.695], [3.692, 2.696, 6.692]], "O": [[4.89, 0.254, 2.137], [3.089, 0.849, 3.796], [1.991, 0.307, 1.577], [1.84, 6.199, 1.994], [5.765, 4.485, 7.909], [4.388, 4.342, 3.576], [2.666, 8.754, 2.375], [1.445, 9.402, 7.904], [4.879, 5.733, 5.716], [9.728, 0.801, 5.044], [6.004, 0.276, 9.771], [0.082, 0.373, 10.287], [3.442, 8.968, 9.959], [0.254, 2.981, 9.46], [6.041, 1.866, 7.709], [2.882, 4.338, 0.283], [3.505, 2.29, 1.499], [2.081, 1.354, 8.699], [7.277, 6.059, 6.288], [6.476, 8.522, 7.7], [8.134, 1.671, 9.134], [3.046, 9.26, 5.252]], "Si": [[4.218, 3.289, 0.471], [1.27, 9.587, 2.209], [5.062, 1.133, 8.792], [7.447, 9.001, 3.786], [10.355, 8.613, 4.756], [7.486, 0.675, 10.333], [8.107, 0.946, 5.171], [7.247, 5.174, 7.686], [9.153, 6.941, 9.547], [9.975, 9.527, 10.54], [3.387, 0.88, 2.212], [4.446, 7.813, 10.459], [3.057, 7.231, 2.538], [0.533, 1.331, 9.052], [0.575, 5.589, 4.85], [6.5, 0.239, 2.347], [10.475, 9.405, 7.76], [3.676, 5.321, 4.65], [3.133, 6.315, 8.346], [7.383, 8.518, 0.726], [6.228, 7.413, 8.904], [0.122, 1.3, 6.277], [6.214, 6.558, 5.132], [9.36, 3.685, 6.336], [7.193, 3.124, 1.451], [2.587, 7.696, 5.454], [7.602, 1.548, 7.494], [9.146, 5.345, 0.883], [2.658, 5.968, 0.573], [4.321, 3.617, 7.979], [5.895, 4.538, 2.927], [2.12, 10.488, 4.666]]}}, "run_times": ["melt and quench on the learned potential PET-MAD-S 1.6 (with VASP's single points, to correct its pressure), 6 runs (97 to 102 atoms): 6,983 to 9,244 s each on 4 vCPUs (AMD EPYC).", "r²SCAN+rVV10 relaxation in VASP, 6 runs (97 to 102 atoms): 198 to 857 s each on 16 vCPUs (AMD EPYC, Intel Xeon).", "r²SCAN response to a field in VASP, 4 runs (97 to 102 atoms): 378 to 2,384 s each on 16 vCPUs (AMD EPYC, Intel Xeon).", "r²SCAN+rVV10 force constants in VASP, 4 runs (97 to 102 atoms): 412 to 597 s each on 16 vCPUs (AMD EPYC, Intel Xeon).", "r²SCAN+rVV10 elastic constants in VASP, 6 runs (97 to 102 atoms): 501 to 728 s each on 16 vCPUs (AMD EPYC, Intel Xeon).", "HSE06 levels in VASP, 4 runs (97 to 102 atoms): 86 to 146 s each on 16 vCPUs (AMD EPYC).", "r²SCAN optical spectrum in VASP, 4 runs (97 to 102 atoms): 339 to 544 s each on 16 vCPUs (AMD EPYC, Intel Xeon)."]}